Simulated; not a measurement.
{"material": "amorphous B₆₉C₃₁ at 2.101 g/cm³", "nominal_atomic_percent": {"B": 69.0, "C": 31.0}, "how_its_cells_were_made": "Learned potentials (NEPs) cooled 6 melts of about 100 atoms (starting temperature 2900 to 3300 K) at 6.3 to 29 K/ps, at the stated density. Of several coolings of each, the amorphous one of lowest energy was annealed by the learned potential PET-MAD. The amorphous ones were 6 from NEP89. VASP, in r²SCAN+rVV10 without spin, then relaxed each glass's atoms at 0 K. Springs hindered gas molecules from forming while it was hot. The density is an input. So fast a quench leaves far more dangling bonds than a real film has, and the composition may really crystallise or unmix.", "cell": "Number 1 of 6. One cell's values scatter about the glass's.", "atoms_in_the_cell": {"B": 68, "C": 31}, "structure": {"method": "A learned potential's quench, last relaxed in r²SCAN+rVV10 by our DFT code.", "cubic_cell_side_angstrom": 9.566, "positions_angstrom": {"B": [[4.89, 8.14, 7.02], [7.08, 8.8, 0.41], [0.15, 1.94, 5.48], [0.84, 4.01, 3.1], [3.02, 6.2, 3.33], [9.45, 8.66, 2.84], [6.98, 7.27, 1.23], [0.98, 1.45, 1.6], [1.68, 8.62, 2.72], [9.09, 0.4, 1.88], [0.53, 8.87, 5.59], [7.61, 3.47, 6.57], [2.21, 0.62, 9.0], [5.55, 5.77, 5.85], [7.68, 8.73, 2.13], [2.67, 3.47, 7.02], [0.63, 5.73, 0.35], [3.0, 5.27, 1.73], [5.74, 1.53, 7.83], [9.27, 7.81, 4.4], [7.34, 2.36, 7.93], [6.12, 2.3, 0.02], [6.44, 9.14, 3.35], [5.53, 7.78, 0.28], [6.65, 3.77, 5.07], [2.38, 1.95, 7.95], [5.4, 9.38, 0.19], [4.93, 5.61, 8.47], [6.58, 0.46, 4.79], [9.3, 6.83, 7.52], [0.68, 5.68, 2.3], [0.17, 3.48, 4.67], [7.39, 0.63, 7.57], [9.12, 8.2, 8.73], [7.74, 6.94, 6.62], [6.08, 6.83, 7.09], [6.67, 7.41, 2.98], [2.52, 1.05, 5.36], [9.5, 4.27, 1.13], [8.99, 5.82, 6.11], [5.45, 2.62, 4.86], [5.68, 0.13, 6.52], [3.58, 1.67, 9.56], [0.82, 0.55, 3.25], [1.23, 6.67, 6.49], [8.19, 3.08, 5.08], [4.69, 1.84, 6.51], [8.3, 1.79, 6.47], [1.31, 7.33, 4.89], [1.16, 3.11, 1.47], [0.48, 3.24, 6.72], [3.84, 8.56, 3.91], [5.17, 7.17, 1.95], [2.65, 3.93, 0.71], [3.12, 6.0, 8.56], [0.59, 8.32, 7.25], [1.2, 4.03, 9.4], [3.27, 1.19, 3.26], [2.46, 3.64, 2.45], [5.87, 3.48, 6.71], [3.28, 7.71, 7.59], [3.5, 4.96, 7.06], [5.02, 1.0, 5.1], [0.72, 7.18, 3.09], [2.04, 8.86, 8.04], [8.39, 8.47, 5.99], [8.39, 1.03, 0.41], [4.93, 4.89, 3.52]], "C": [[2.44, 7.6, 3.77], [7.08, 6.42, 4.13], [2.34, 0.84, 0.87], [4.51, 3.37, 3.81], [5.08, 7.25, 8.38], [3.1, 1.99, 6.55], [2.21, 5.48, 0.19], [8.05, 9.42, 8.89], [1.38, 3.22, 7.99], [3.84, 3.16, 0.17], [7.79, 6.28, 0.34], [2.02, 5.08, 3.01], [9.09, 6.72, 9.28], [8.09, 3.85, 0.51], [4.31, 5.88, 2.41], [5.78, 4.77, 9.5], [9.03, 4.26, 6.13], [3.49, 2.73, 3.16], [7.49, 0.21, 6.03], [3.72, 0.4, 4.52], [7.72, 2.46, 0.08], [6.16, 5.31, 4.48], [8.16, 6.79, 4.98], [5.21, 3.52, 0.16], [5.11, 4.84, 6.99], [2.66, 6.3, 7.08], [7.22, 4.94, 0.21], [5.19, 8.28, 3.12], [2.31, 0.42, 2.26], [1.01, 0.74, 4.89], [5.06, 1.1, 9.25]]}}, "density": {"method": "It's an input.", "g_per_cm3": 2.1}, "pressure": {"method": "The static pressure at that density, in r²SCAN+rVV10 by our DFT code.", "known_error": "It was within 1.5 GPa of VASP's in 19 films. It depends on the quench, and isn't a prediction of a deposited film's stress.", "gpa": -7.8}, "thermal_conductivity": {"method": "Calculated by the harmonic theory of Allen and Feldman, in r²SCAN+rVV10 without spin, by our plane-wave PAW DFT code. That relaxed the cell's atoms again at its volume, to 0.003 eV/Å, and found its force constants by perturbation theory, at 500 eV and the k-point (¼, ¼, ¼). They were interpolated to 4×4×4 wavevectors. The long-ranged forces of the Born charges are left out in this cell, where the filled and empty levels at that k-point, which may be a defect's, lie within 0.5 eV, and the levels there are smeared by 0.05 eV. A mode's diffusivity sums its couplings to the others by the heat flux, and we gave that sum's delta function a Gaussian's standard deviation of 2.1 meV, which is four spacings of the lower half of the modes. The modes have Bose–Einstein statistics, and the structure is frozen at every temperature. Anharmonicity, the long free paths of sound waves, any electrons' heat and a film's interfaces are left out.", "known_error": "It failed its check, and can read far too low. For 17 films of silicon nitride, silicon and carbon at room temperature, it gave a median 0.7 of the measured value, and 0.4 to 1.0 for eight in ten. It told them apart no better than one constant does. Hydrogenated silicon came out at a third of the measured value, and a bulk diamond-like carbon at under a tenth. Three carbon films read 0.8 to 1.5 at room temperature, and 0.4 to 0.9 at 100 K.", "cautions": ["Some of these results are doubtful; see the notes after them."], "at_300_k_w_per_m_k": 1.49, "along_x_y_and_z_at_300_k_w_per_m_k": [1.57, 1.66, 1.24], "by_temperature_w_per_m_k": {"100 K": 0.418, "150 K": 0.75, "200 K": 1.05, "250 K": 1.3, "300 K": 1.49, "400 K": 1.75, "500 K": 1.91, "600 K": 2.01}, "notes_on_the_results": {"cautions": ["In this cell, halving or doubling the Gaussian changes the value at 100 K by 23%."]}}, "run_times": ["r²SCAN+rVV10 relaxation, perturbation theory and Allen–Feldman sums in our DFT code (99 atoms): 328 s on 16 vCPUs (AMD EPYC)."]}